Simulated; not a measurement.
{"formula": "Sc5SeS5", "space_group": "C2/m", "property": "surface energy and work function", "of": {"face": "(2 0 -1)", "terminations": ["Sc2S3, with Sc3SeS2 at 2.61 Å beneath it as cut", "Sc3SeS2, with Sc2S3 at 2.61 Å beneath it as cut"]}, "method": {"name": "r²SCAN on a slab", "program": "dft", "known_error": "In our r²SCAN tests, work functions were 0.2 eV too low on average and up to 0.7 (37 faces of 16 crystals), and five elements' mean surface energies within 21% of measurement; compounds' are untested."}, "notes": ["The surface stress is rough: in our test on one face of a metal, it went from 0.8 to 1.9 N/m with the mesh and the thickness.", "The cut breaks 9.7 Sc–S (2.56 to 2.65 Å) and 2.4 Sc–Se (2.65 Å) bonds per nm², for the two new faces together.", "The slab's two sides differ, so its energy and stress are their means, and any pair of numbers is in the order of the terminations.", "The slab is bare and stoichiometric. A learned potential (PET-OMat) chose its cut and starting positions, from which r²SCAN relaxed it, with its middle held. A reconstruction may have been missed, and no other thickness was tried."], "values": {"mean_surface_energy_J_per_m2": 0.61, "work_function_eV": [3.35, 2.99], "mean_tensile_surface_stress_averaged_over_directions_N_per_m": 1.6, "outer_atoms_move_out_from_slab_middle_A": [{"Sc": -0.1, "S": 0.02}, {"Sc": -0.19, "S": {"least": 0.1, "greatest": 0.3}, "Se": 0.29}]}, "structure": {"cell": {"a": 11.686, "b": 5.246, "c": 7.414, "beta": 108.2}, "sites": [["Sc", "2a", 0, 0, 0], ["Sc", "4i", 0.3315, 0, 0.6529], ["Sc", "4i", 0.3368, 0, 0.1813], ["Se", "2b", 0, 0.5, 0], ["S", "2d", 0, 0.5, 0.5], ["S", "4i", 0.1654, 0, 0.3316], ["S", "4i", 0.1722, 0, 0.8412]], "relaxed_in": "r²SCAN", "starting_structure": "a calculated one from the Alexandria database", "slab": {"atoms": 22, "thickness_A": 10.4, "surface_cell": {"a": 5.25, "b": 8.3, "gamma": 71.6}}}, "ground_state": {"method": "r²SCAN", "program": "dft", "energy_above_hull_meV_per_atom": 42, "magnetic_order": "none"}, "run_times": {"this_property": ["The learned potential PET-OMat, first guess at the structure, which DFT may not use (11 atoms): 6 s on 4 vCPUs (Intel Xeon).", "The learned potential PET-OMat, screening and relaxations of candidate slabs, 3 runs (at most 112 atoms): from 26 s (1 face) to 3.3 min (15 faces) on 16 vCPUs, summing to 4.4 min.", "r²SCAN relaxation in a fixed cell, 3 runs (cell with vacuum): from 26 s (22 atoms, 49 k-points, 5 steps) to 65 s (44 atoms, 24 k-points, 5 steps) on 16 vCPUs, summing to 2.0 min.", "r²SCAN relaxation in a fixed cell (22 atoms, 49 k-points, cell with vacuum, 5 steps): 1.8 min on 4 vCPUs (Intel Xeon 6975P-C).", "r²SCAN single point, 4 runs: from 77 s (22 atoms, 121 k-points, cell with vacuum) to 5.2 min (11 atoms, 1,573 k-points) on 4 vCPUs, summing to 10 min.", "r²SCAN single point, 4 runs: from 30 s (22 atoms, 121 k-points, cell with vacuum) to 74 s (44 atoms, 54 k-points, cell with vacuum) on 16 vCPUs, summing to 3.3 min.", "Together these used 3.4 vCPU-hours.", "These runs were for 4 cuts of its faces together."]}}